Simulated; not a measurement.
{"film": "amorphous InGaZnO₄ of low density (4.75 g/cm³)", "defect": "one H in an oxygen vacancy", "method": "Plane-wave PAW DFT in VASP 6.6.1, with the potentials In_d, Ga_d_GW, Zn, O and H, at 450 eV, in a periodic amorphous cell of about 72 metal atoms, made self-consistent at the one k-point (¼, ¼, ¼). Each run begins with a rough one in PBEsol, which in a charged cell gives a BRMIX warning, as it starts from neutral atoms. Every run is a single point at a structure that r²SCAN relaxed in our DFT code, in a cell that a learned potential had quenched. A defect's structure is a minimum from a search about one site. It needn't be the lowest there, nor its charge the stable one. The cell has one defect for about 100 O, and a uniform background cancels any charge. Its O are matched to the perfect film's by the least movement, which also names any vacant site, and a distance from the defect is from the nearest of that site and its H. r²SCAN and LAK are meta-GGAs, and HSE06 is a screened hybrid. A hyperfine coupling, as ESR or ENDOR sees it, is between the cell's one unpaired electron and a nucleus, with the atoms at rest, scalar relativity and no spin–orbit coupling. It has an isotropic (Fermi contact) part and a dipolar one, and its principal values include both. The core's polarisation is included for O, and left out for the metals. The nuclear g-factors are 5.586 for ¹H, −0.758 for ¹⁷O, 1.231 for ¹¹⁵In, 1.344 for ⁶⁹Ga and 0.350 for ⁶⁷Zn, from PySCF's table. An atom's spin is that within its own sphere, so the atoms' spins add up to less than one, and H's small sphere holds only about 37% of a neutral H atom's. The spread is the share of the atoms over which the spin lies, by the participation ratio of their spins' sizes. The pattern's standard deviation is that in field of all the ESR lines together, resolved splittings included, from the couplings of all the cell's In, Ga and H, taken as those isotopes, over all directions, at a g of 2 and in a much greater field. It isn't one line's width, and where one nucleus gives most of it, ESR may see separate lines. In, Ga and Zn count as bonded to O within 2.65, 2.35 and 2.5 Å, and to H within 2.45, 2.2 and 2.25, and H to O within 1.3. Sites with no such form, which can be most of them, give no value. Two sites that lead to one form count once, and a quantity is over those that have it in all its methods.", "film's_making": "The film is modelled by 8 cubic, periodic and stoichiometric cells of 168 atoms, with no surface and no hydrogen of their own. A learned potential cooled each from a melt, at 10 K/ps from 1,900 to 700 K, in a swollen box that it then released, which left it less dense, with wider voids. r²SCAN relaxed the cells to zero pressure, though a cube keeps a shear stress of about 1 GPa, and aged them: it put a vacancy (neutral, and +2) or a proton at each O, or a hydride beside each metal atom, relaxed, undid that and relaxed again, and kept any form that was over 0.04 eV lower with no O–O or metal–metal bond. A wider search can still find lower ones. A sputtered or ALD film isn't made so, and its structure may differ.", "known_errors": "Such a form is almost never the stable one, and many sites have none. Of about 2,100, 99% lay over the mean of the two neighbouring charges in HSE06, and a neutral H atom by 1.7 to 3.2 eV. In eight small radicals in r²SCAN, each element's largest principal values were on average within 3% of those of PySCF with all electrons. In another, whose spin lies in a p orbital of O, r²SCAN's isotropic part there was 50% too large, and HSE06's 4%. At a Zn with spin in its d shell, the core's term that is left out can exceed the isotropic coupling. In six defects' cells in r²SCAN, four k-points moved the largest isotropic coupling by at most 3%, though in three the gap closed, so a larger cell, which wasn't tried, might not hold the electron so. LAK's and HSE06's values are at r²SCAN's structure, and would differ at their own. No second code has repeated a film.", "lab_check": "Against the largest principal values at ten nuclei, of interstitial Zn in ZnSe, H in CaF₂, muonium in MgO and the radicals ZnH, GaO and InO, HSE06's median miss was 5%, with eight within 30%, which passes our bars of 15% and three quarters. r²SCAN's was 5%, and LAK's 6%. But the only Ga and In among them, in GaO and InO, were 46 and 68% too small in HSE06, 30 and 44% in r²SCAN, and 10 and 12% in LAK. We found no measured coupling of a vacancy, or in a film.", "summary_of": "Hyperfine couplings", "density_g/cm³": 4.75, "cells": 8, "the standard deviation of the whole ESR pattern at charge 0 (with one electron trapped on metals), in mT": {"values": 25, "how_many_of_those_are_of_a_form_that": {"is shallow in r²SCAN, and may ionise in a larger cell": 8, "is a separate and much higher structure": 2, "lies over another that a wider search found at its site": 5}, "mean": {"r²SCAN": 461.9, "LAK": 466.3, "HSE06": 482.5}, "standard_deviation": {"r²SCAN": 270.5, "LAK": 276.7, "HSE06": 280.1}, "most": {"r²SCAN": 802.8, "LAK": 813.0, "HSE06": 841.3}}, "¹H's isotropic coupling at an H that isn't a hydroxyl's at charge 0 (with one electron trapped on metals), in MHz": {"values": 25, "how_many_of_those_are_of_a_form_that": {"is shallow in r²SCAN, and may ionise in a larger cell": 8, "is a separate and much higher structure": 2, "lies over another that a wider search found at its site": 5}, "mean": {"r²SCAN": 39, "LAK": 37, "HSE06": 33}, "standard_deviation": {"r²SCAN": 50, "LAK": 47, "HSE06": 46}, "least": {"r²SCAN": 3, "LAK": 2, "HSE06": 2}, "most": {"r²SCAN": 189, "LAK": 176, "HSE06": 172}, "mean_by_the_atom's_neighbours,_or_for_a_hydroxyl's_H_by_its_O's": {"GaZn (4 values)": {"r²SCAN": 11, "LAK": 11, "HSE06": 9}, "In2 (5 values)": {"r²SCAN": 68, "LAK": 64, "HSE06": 59}, "InGa (6 values)": {"r²SCAN": 25, "LAK": 23, "HSE06": 22}, "InZn (5 values)": {"r²SCAN": 46, "LAK": 47, "HSE06": 38}}}, "¹¹⁵In's isotropic coupling at the metal with the most spin at charge 0 (with one electron trapped on metals), in MHz": {"values": 18, "how_many_of_those_are_of_a_form_that": {"is shallow in r²SCAN, and may ionise in a larger cell": 4, "lies over another that a wider search found at its site": 3, "is a separate and much higher structure": 1}, "mean": {"r²SCAN": 5872, "LAK": 5948, "HSE06": 6136}, "standard_deviation": {"r²SCAN": 1561, "LAK": 1603, "HSE06": 1570}, "least": {"r²SCAN": 2624, "LAK": 2547, "HSE06": 2758}, "most": {"r²SCAN": 7816, "LAK": 7918, "HSE06": 8192}, "mean_by_the_atom's_neighbours,_or_for_a_hydroxyl's_H_by_its_O's": {"3 O (10 values)": {"r²SCAN": 6711, "LAK": 6789, "HSE06": 6958}}}, "⁶⁹Ga's isotropic coupling at the metal with the most spin at charge 0 (with one electron trapped on metals), in MHz": {"values": 5, "how_many_of_those_are_of_a_form_that": {"is shallow in r²SCAN, and may ionise in a larger cell": 3, "lies over another that a wider search found at its site": 2}, "mean": {"r²SCAN": 2512, "LAK": 2577, "HSE06": 2637}, "standard_deviation": {"r²SCAN": 1045, "LAK": 1050, "HSE06": 1057}}}